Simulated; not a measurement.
{"formula": "SrAl2O4", "space_group": "P2_1", "property": "point defect", "of": {"defect": "interstitial Sr"}, "method": {"name": "r²SCAN supercell at one k-point, searched from several starting structures in PBEsol, relaxed in VASP, given its energies by single points in our DFT code, corrected for its size, and set against HSE06's band edges", "program": "VASP 6.6.1 for the supercells' structures, with our DFT code for their energies, our DFT code for the band edges and the permittivity, and pydefect 0.10.1 for the correction", "known_error": "This sort of defect wasn't checked systematically, but donors' levels deeper than 0.1 eV were 0.4 eV from measured ones on average, and anion vacancies' 0.6 eV; formation energies were 0.5 eV off for Schottky and Frenkel pairs, nearly all in halides, and a like calculation of neutral oxygen vacancies was 0.8 eV off. All those tests but the oxygen vacancies' had VASP's energies for the supercells, and not our DFT code's. The cells weren't relaxed again in our DFT code, which would usually change the energies only slightly."}, "notes": ["Charges from +2 to 0 were calculated, in a supercell of 56 atoms whose images lie 9.6 Å apart. There, at one mean-value k-point, away from Γ, VASP relaxed six defect structures with PBEsol, and then, with r²SCAN, the best at each charge that the defect held. A relaxation stops, often at its first step in the second functional, once it is predicted to gain under 4 meV more in the first or 8 meV in the second, and that gain is counted. One that runs out of steps may have up to 50 meV left. The size correction (after Kumagai and Oba) uses a static permittivity of 7.1 to 10.6 by axis.", "Only its likeliest places were calculated, so a lower one may have been missed. Only the nearest neighbours are listed, so longer bonds may be left out. HSE06 often makes so wide a gap too narrow, by a few tenths of an eV or, in the widest, by over 2 eV, so levels may lie further from one edge or both than is given, and one just inside the true gap may be missed. The edges' error also passes into the formation energies of charged states, and of those with a shallow or localised carrier.", "The remaining notes are on the crystal's structure and ground state.", "The gap in r²SCAN is typically 20 to 30% too narrow, by our tests."], "caution": "Some of these results are doubtful; see the notes after them.", "structure": {"cell": {"a": 5.164, "b": 8.808, "c": 8.445, "beta": 93.5}, "sites": [["Sr", "2a", 0.199, 0, 0.0303], ["Sr", "2a", 0.2516, 0.9929, 0.4898], ["Al", "2a", 0.2, 0.323, 0.32], ["Al", "2a", 0.2222, 0.3247, 0.7082], ["Al", "2a", 0.2713, 0.6547, 0.2], ["Al", "2a", 0.2883, 0.662, 0.8099], ["O", "2a", 0.0623, 0.1985, 0.8287], ["O", "2a", 0.0979, 0.8276, 0.7941], ["O", "2a", 0.1016, 0.5093, 0.7322], ["O", "2a", 0.1181, 0.275, 0.5131], ["O", "2a", 0.3439, 0.5027, 0.3282], ["O", "2a", 0.3541, 0.6064, 0.0082], ["O", "2a", 0.4083, 0.1769, 0.2687], ["O", "2a", 0.4369, 0.8218, 0.2639]], "relaxed_in": "r²SCAN", "starting_structure": "a measured one from the Crystallography Open Database"}, "values": {"host_band_gap_eV": 5.95, "stable_charges": [2, 1], "further_charges_may_be_stable": true, "transition_levels": [{"charges": "+2/+1", "above_valence_band_eV": null, "below_conduction_band_eV": null}], "formation_energy_with_fermi_level_at_valence_band_top_eV": {"+2": -7.04, "+1": null}, "formation_energy_with_fermi_level_in_mid_gap_eV": -1.09, "growth_for_these_energies": {"favours_the_defect": "most", "chemical_potentials_from_elements_at_0_K_eV": {"Sr": -0.65}, "in_equilibrium_with": ["solid Sr₃Al₄O₉ (structure by analogy)", "solid SrAl₄ from the Materials Project"]}, "opposite_growth": {"chemical_potentials_from_elements_at_0_K_eV": {"Sr": -5.36}, "in_equilibrium_with": ["O₂ gas at 1000 K and 1 bar", "solid Sr₂Al₆O₁₁ from the Materials Project"], "adds_to_formation_energy_eV": 4.71}, "unpaired_electrons": {"+2": 0, "+1": 1}}, "ground_state": {"method": "r²SCAN", "program": "our DFT code", "energy_above_hull_meV_per_atom": 0, "magnetic_order": "none"}, "notes_on_the_results": {"notes": ["Aligned by the mean electrostatic potential, HSE06's valence-band top lies 0.81 eV below r²SCAN's, and its conduction-band bottom 0.21 eV above r²SCAN's, whose gap is 4.92 eV with the supercell's settings. Unless it is said below, a deep level stays put while those edges move, so its depth changes by that edge's shift.", "The formation energies and levels are from single points in our DFT code with r²SCAN, at the same k-point, on the structures that VASP relaxed: the perfect cell's and the defect's at a charge of +2, and also as the trapped electron distorts it. The elements' energies are our DFT code's too, as the chemical potentials are. The structures, the spins, the orbitals that decide which states count, the band masses and the relaxation that follows a capture are VASP's. So are r²SCAN's own gap and band edges above.", "It isn't known whether the defect can turn negative.", "At a charge of +2, it has 8 O at 2.42 to 2.88 Å and 3 Al at 2.82 to 2.94 Å. At a charge of +1 the defect has the localised electron. 38% of its orbital is on one Sr, with 13% on another Sr and 6% on one O nearby. The first Sr's 9 bonds to O, of 2.42 to 3.21 Å, change by between −0.13 and +0.36 Å. The Sr moves 0.20 Å relative to those neighbours.", "From its element at 0 K, whatever else that would form, it costs 0.65 eV less.", "The following capture's numbers are only for information, and aren't settled, since the energy of one of its two charges isn't. At a charge of +1 the defect can capture a hole from the valence-band top, which frees 5.44 eV. The atoms then move, by 3.9 amu^½ Å in mass-weighted distance, and give 1.10 eV to phonons, so the emission peaks at 4.34 eV. Of that relaxation, 0.44 eV is the correction for the cell's size, mostly for the ions' polarisation beyond it. The motion and its forces are only those within the cell. By the forces that set off that motion, the phonons' mean energy is 56 meV, and so the Huang–Rhys factor is 20. That makes the band 0.58 eV wide at half its height in the cold, and 0.66 eV at 300 K. The two states' parabolas cross 4.3 eV up, which is the classical barrier to capture without light. Any error in HSE06's gap passes into these energies.", "At a charge of +1 the electron is loosely trapped. In our tests such ones came out up to 1.1 eV deeper than in HSE06, so that charge's energy and levels aren't settled. Whether a charge more negative than +1 is stable isn't known, since that turns on an energy that this method can't give.", "These numbers aren't settled, and are only for information. With the Fermi level at the valence-band top, the formation energy came out at −1.60 eV at a charge of +1 and 4.27 eV or less at 0. A bound isn't a run's energy, but that of the next charge with a weakly bound carrier added. A localised carrier's energy is from an orbital of the distorted cell without it, and moves with its band edge from r²SCAN to HSE06. Counted from the valence-band top, the runs put the level (+2/+1) at 5.44 eV.", "O₂ is taken as no richer than at 1000 K and 1 bar, and all else is at 0 K. With the Fermi level less than 3.52 eV above the valence-band top its energy is below zero, so it would form until it had pushed the Fermi level back."]}, "run_times": {"this_property": ["Our DFT code, r²SCAN single point, 4 runs: from 14 s (57 atoms, 1 k-point, charged cell) to 27 s (56 atoms, 1 k-point) on 4 vCPUs, summing to 75 s.", "Our DFT code, HSE06 single point with band energies (28 atoms, 16 k-points, bands at 1 k-point): 72 s on 16 vCPUs (AMD EPYC).", "Our DFT code, r²SCAN single point with band energies (28 atoms, 54 k-points, bands at 4 k-points): 8 s on 16 vCPUs (AMD EPYC).", "Our DFT code, r²SCAN single point with band energies (28 atoms, 54 k-points, bands at 12 k-points): 32 s on 4 vCPUs (Intel Xeon).", "Our DFT code, r²SCAN DFPT Γ-point phonons, permittivity and Born charges with their ground state (28 atoms, 24 k-points, further k-points of its own for the field's response): 69 s on 16 vCPUs (AMD EPYC).", "pydefect, finite-size charge corrections, 9 runs: 2 to 4 s each on 4 vCPUs (AMD EPYC), summing to 25 s.", "Its runs, timed or not, include those on the perfect crystal, and any on an element, but not those behind its hull of competing phases."]}}